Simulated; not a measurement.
{"formula": "Rb3Os2Br9", "space_group": "P6_3/mmc", "property": "orbital make-up of the electronic states", "method": {"name": "r²SCAN+rVV10, with Löwdin's projections of the states", "program": "our DFT code", "known_error": "In our tests on 61 crystals, our DFT code and VASP agreed within 0.05 eV on a centre and 1 point on a share nine times in ten, but another choice of orbitals often changes a share by 10 to 60% of itself, and typically moves a centre by 0.1 eV, or by 0.3 for an early metal's d and 0.7 for a metal's p."}, "notes": ["Our DFT code projects the states on free atoms' orbitals, made orthogonal by Löwdin's method, and our own script averages over energy, so counts and shares are approximate.", "A shell's centre is the mean energy of the middle 80% of its filled states, over all its element's atoms, and its marks are the means around their 10% and 90% points. Its count includes its share of the bonds, so a formally empty shell has one too.", "Energies are from the valence-band top, and states are counted down to −12 eV, or −17 for Rb 4p and Br 4p. A shell may have gaps between its marks, so its centre is a mean and needn't be a level. Weight in a distant band can pull a mark far out, and the centre too.", "The shares of the highest filled and the lowest empty state are means over any states that are degenerate with them. Those within 0.3 eV can differ, since a flatter band nearby can outweigh that state.", "The rest of the states lies in shells that aren't named, such as most elements' outer s, or in no orbital, as between the atoms. Most metals' empty p shells aren't projected on, so their neighbours' counts and shares take in part of that weight.", "These states are calculated without spin–orbit coupling, which would split Br 4p, Os 5d and Rb 4p."], "caution": "The crystal's structure or ground state is in some doubt; see the notes after the results.", "structure": {"cell": {"a": 7.366, "c": 17.78}, "sites": [["Rb", "2b", 0, 0, 0.25], ["Rb", "4f", "1/3", "2/3", 0.0692], ["Os", "4f", "1/3", "2/3", 0.6747], ["Br", "6h", 0.498, -0.004, 0.25], ["Br", "12k", 0.1741, 0.3482, 0.5926]], "relaxed_in": "r²SCAN+rVV10", "starting_structure": "a calculated one from the Materials Project"}, "values": {"filled_shells": {"Rb 4p": {"electrons_per_atom": 6.0, "centre_eV": -10.68, "lower_mark_eV": -10.8, "upper_mark_eV": -10.6}, "Os 5d": {"electrons_per_atom": 6.6, "centre_eV": -2.51, "lower_mark_eV": -5.4, "upper_mark_eV": -0.2}, "Br 4p": {"electrons_per_atom": 5.4, "centre_eV": -3.18, "lower_mark_eV": -5.4, "upper_mark_eV": -1.4}}, "shares_within_0.3_eV_of_the_valence_band_top_percent": {"Os 5d": 74, "Br 4p": 24, "the rest": 2}, "shares_within_0.3_eV_of_the_conduction_band_bottom_percent": {"Os 5d": 74, "Br 4p": 22, "the rest": 4}, "shares_of_the_highest_filled_state_percent": {"Os 5d": 72, "Br 4p": 27, "the rest": 1}, "shares_of_the_lowest_empty_state_percent": {"Os 5d": 75, "Br 4p": 21, "the rest": 5}}, "ground_state": {"method": "r²SCAN+rVV10", "program": "our DFT code", "energy_above_hull_meV_per_atom": 60, "magnetic_order": "none"}, "notes_on_the_results": {"notes": ["The highest energy at which Rb 4p holds most of the states is −10.57 eV, and the next band begins 3.60 eV above that.", "The remaining notes are on the crystal's structure and ground state.", "At its size, the gap in r²SCAN+rVV10 is typically 20 to 40% too narrow, by our tests, and can be under half the real one."]}, "run_times": {"this_property": ["Our DFT code, r²SCAN+rVV10 single point with density of states (28 atoms, 75 k-points, 324-point k-mesh for the density of states): 51 s on 16 vCPUs (AMD EPYC)."]}}